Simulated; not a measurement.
{"formula": "CsCuZrBr6", "space_group": "C2", "property": "electric field gradients and quadrupole couplings", "method": {"name": "r²SCAN+rVV10", "program": "dft", "known_error": "In our tests on 74 crystals, 83 quadrupole couplings of various elements lay typically 10% from the measured ones, and within 25% four times in five, though small ones can be far off."}, "notes": ["The gradients are for atoms at rest. Vzz is the tensor's principal value of largest size. A coupling is the size of eQVzz/h, for the isotope's tabulated quadrupole moment Q (Stone, IAEA, INDC(NDS)-0833, 2021). A site's number counts its element's sites in the structure's order.", "The remaining notes are on the crystal's structure and ground state.", "r²SCAN binds monovalent Cu in halides too weakly against divalent Cu and the metal, by 0.3 to 0.5 eV for each Cu atom in our tests against measurement. So it makes the real CuCl, CuBr and CuI unstable, and halides with less Cu too stable.", "r²SCAN+rVV10 puts Cu's and Ag's filled d levels too high, so such a compound's gap is typically 1 to 2 eV too narrow, and can close."], "values": {"sites": {"Cs": {"Vzz_1e21_V_per_m2": -5.6, "asymmetry": 0.77, "isotope": "133Cs", "quadrupole_coupling_size_MHz": 0.464, "highest_NQR_line_MHz": 0.093}, "Cu": {"Vzz_1e21_V_per_m2": -2.41, "asymmetry": 0.66, "Vzz_axis": "at 66° to its shortest bond (to Br)", "isotope": "63Cu", "quadrupole_coupling_size_MHz": 12.8, "highest_NQR_line_MHz": 6.86}, "Zr": {"Vzz_1e21_V_per_m2": -4.51, "asymmetry": 0.73, "isotope": "91Zr", "quadrupole_coupling_size_MHz": 19.2, "highest_NQR_line_MHz": 5.31}, "Br1": {"Vzz_1e21_V_per_m2": -18.7, "asymmetry": 0.61, "isotope": "79Br", "quadrupole_coupling_size_MHz": 140, "highest_NQR_line_MHz": 74.0}, "Br2": {"Vzz_1e21_V_per_m2": 19.5, "asymmetry": 0.61, "isotope": "79Br", "quadrupole_coupling_size_MHz": 145, "highest_NQR_line_MHz": 76.9}, "Br3": {"Vzz_1e21_V_per_m2": 12.5, "asymmetry": 0.53, "isotope": "79Br", "quadrupole_coupling_size_MHz": 93.4, "highest_NQR_line_MHz": 48.8}}}, "structure": {"cell": {"a": 6.34, "b": 12.733, "c": 7.959, "beta": 94.09}, "sites": [["Cs", "2a", 0, 0, 0], ["Cu", "2b", 0, 0.4849, 0.5], ["Zr", "2b", 0, 0.7288, 0.5], ["Br", "4c", 0.2272, 0.589, 0.3443], ["Br", "4c", 0.2353, 0.8719, 0.3517], ["Br", "4c", 0.2388, 0.238, 0.2324]], "relaxed_in": "r²SCAN+rVV10", "starting_structure": "a calculated one from the Alexandria database"}, "ground_state": {"method": "r²SCAN+rVV10", "program": "dft", "energy_above_hull_meV_per_atom": 71, "magnetic_order": "none"}, "notes_on_the_results": {"notes": ["By Löwdin's projections, Cu's d orbitals hold 9.82 electrons, and dxy + dx²−y² − (dxz + dyz)/2 − dz² is −0.04, with z along the axis of Vzz. These counts move charge from anions to cations, so they compare only between sites with like neighbours, and to about 0.03 electron. A positive imbalance makes Vzz more positive, but uneven p orbitals, which aren't counted, often outweigh it."]}, "run_times": {"this_property": ["r²SCAN+rVV10 single point with electric field gradients (9 atoms, 120 k-points): 59 s on 4 vCPUs (Intel Xeon).", "r²SCAN+rVV10 single point (9 atoms, 120 k-points): 73 s on 4 vCPUs (Intel Xeon).", "Together these used 8.8 vCPU-minutes."]}}